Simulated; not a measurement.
{"formula": "ScAlCO", "space_group": "P6_3mc", "property": "lattice thermal conductivity", "of": {"temperature_K": 600}, "method": {"name": "the phonons' Boltzmann equation with three-phonon, four-phonon and isotope scattering, and wave-like tunnelling between branches, on forces from r²SCAN", "program": "The DFT code, phono3py 4.13 and FourPhonon 1.3, with our own scripts for the force constants", "known_error": "In our test of r²SCAN near 300 K on 44 crystals that are bonded in three dimensions, it lay typically 13% above single crystals' measured values and 50% above polycrystals', and one in ten was off by a factor of 2."}, "notes": ["The crystal is taken as perfectly ordered, and any mixing of its elements on one kind of site, as in a solid solution, would usually lower the conductivity, and greatly if their masses differ widely.", "The conductivity is a mean over directions, for the perfect lattice as it is at 0 K, whether or not that survives to this temperature.", "The force constants were fitted to the forces in 108 randomly displaced supercells, with Born charges found by perturbation theory with r²SCAN.", "The strongest bonds set the cubic forces' share, which says little of a loosely held atom.", "The carriers' medians are weighted by the heat that each mode carries, and that of the free path needn't be the product of the other two. These medians follow whichever modes still carry the heat, so more scattering can raise them.", "Branches are counted from the lowest at each wavevector.", "The phonons' mesh has 1,445 wavevectors, and a listed mode's share of the heat is that of all its equivalent wavevectors together. The modes nearest Γ also stand for the longer waves that the mesh misses, so their shares, and those of the lowest frequencies, depend on the mesh.", "Tunnelling between branches is in the conductivity, and is left out of the shares of the heat and of the medians.", "The grains' walls are taken to scatter every phonon. The values by axis within one grain have the bulk crystal's tunnelling.", "Wavevectors q are in the reciprocal axes of the conventional cell.", "The remaining notes are on the crystal's structure and ground state.", "The gap in r²SCAN is typically 20 to 30% too narrow, by our tests."], "values": {"conductivity_W_per_m_K": 12, "conductivity_by_axis_W_per_m_K": {"a": 12, "b": 12, "c": 10}, "isotopically_pure_conductivity_W_per_m_K": 12, "conductivity_in_100_nm_grains_W_per_m_K": 8.3, "conductivity_by_axis_within_one_100_nm_grain_W_per_m_K": {"a": 9.1, "b": 9.1, "c": 6.8}, "frequency_below_which_heat_is_carried_in_100_nm_grains_cm-1": {"50%": 173, "90%": 365}, "percent_of_heat_by_the_lowest_three_branches_in_100_nm_grains": 48, "lattice_thermal_diffusivity_mm2_per_s": 3.6, "isochoric_heat_capacity_MJ_per_m3_K": 3.24, "heat_carriers": {"median_free_path_nm": 21, "median_speed_km_per_s": 5.3, "median_lifetime_ps": 3.8, "percent_of_heat_capacity_that_carries_half_the_heat": 1.3}, "frequency_below_which_heat_is_carried_cm-1": {"50%": 136, "90%": 313}, "percent_of_heat_by_frequency_cm-1": {"0 to 50": 9, "50 to 100": 26, "100 to 150": 21, "150 to 200": 12, "200 to 250": 11, "250 to 300": 9, "300 to 350": 4, "350 to 400": 2, "400 to 450": 2, "over 450": 3}, "percent_of_heat_by_branch": {"1": 19, "2": 21, "3": 19, "4": 9, "5": 10, "6": 5, "7 to 24": 17}, "modes_that_carry_the_most_heat": [{"branch": 2, "at": "q = (1/17, 0, 1/5)", "equivalent_wavevectors": 12, "frequency_cm-1": 57, "speed_km_per_s": 5.8, "lifetime_ps": 32, "percent_of_heat": 5.6}, {"branch": 3, "at": "q = (1/17, 0, 0)", "equivalent_wavevectors": 6, "frequency_cm-1": 69, "speed_km_per_s": 9.7, "lifetime_ps": 14, "percent_of_heat": 4.0}, {"branch": 2, "at": "q = (1/17, 0, 0)", "equivalent_wavevectors": 6, "frequency_cm-1": 42, "speed_km_per_s": 5.9, "lifetime_ps": 33, "percent_of_heat": 3.4}, {"branch": 3, "at": "q = (1/17, 0, 1/5)", "equivalent_wavevectors": 12, "frequency_cm-1": 93, "speed_km_per_s": 9.4, "lifetime_ps": 7.0, "percent_of_heat": 3.2}, {"branch": 1, "at": "q = (1/17, 0, 0)", "equivalent_wavevectors": 6, "frequency_cm-1": 39, "speed_km_per_s": 5.6, "lifetime_ps": 33, "percent_of_heat": 3.1}, {"branch": 1, "at": "q = (1/17, 0, 1/5)", "equivalent_wavevectors": 12, "frequency_cm-1": 56, "speed_km_per_s": 5.6, "lifetime_ps": 19, "percent_of_heat": 3.0}, {"branch": 3, "at": "q = (0, 0, 1/5)", "equivalent_wavevectors": 2, "frequency_cm-1": 68, "speed_km_per_s": 10, "lifetime_ps": 20, "percent_of_heat": 2.2}, {"branch": 1, "at": "q = (0, 0, 1/5)", "equivalent_wavevectors": 2, "frequency_cm-1": 37, "speed_km_per_s": 5.5, "lifetime_ps": 45, "percent_of_heat": 1.4}], "heat_capacity_weighted_anharmonic_linewidth_percent_of_frequency": 2.3, "cubic_forces_at_classical_thermal_displacements_percent_of_harmonic": 19, "four_phonon_percent_of_heat_carrying_phonons_scattering": 7, "tunnelling_percent_of_conductivity": 3}, "structure": {"cell": {"a": 3.245, "c": 10.177}, "sites": [["Sc", "2b", "1/3", "2/3", 0], ["Al", "2a", 0, 0, 0.2167], ["C", "2b", "1/3", "2/3", 0.6381], ["O", "2a", 0, 0, 0.3932]], "relaxed_in": "r²SCAN", "starting_structure": "a calculated one from the Materials Project"}, "ground_state": {"method": "r²SCAN", "program": "dft", "energy_above_hull_meV_per_atom": 0, "magnetic_order": "none"}, "notes_on_the_results": {"notes": ["The conductivity would be 8% higher without four-phonon scattering, and 1% lower in the relaxation-time approximation.", "Our own correction for the longest sound waves, which phono3py's mesh samples poorly, gives 11% of the conductivity.", "Tunnelling isn't calculated again for the mean values without four-phonon scattering, with one isotope of each element and in grains, but is held at 0.32 W/(m K).", "By the fitted force constants, the lowest optical mode at Γ is 128 cm⁻¹, moving the atoms mostly perpendicular to c, with 68% of its kinetic energy on Sc and 16% on Al; and the lowest mode of the waves that double the cell, at A, is 86 cm⁻¹, moving the atoms mostly perpendicular to c, with 53% of its kinetic energy on Sc, 24% on Al, 13% on O and 11% on C.", "A separate calculation of its harmonic spectrum, by frozen waves, found no imaginary mode at its own wavevectors."]}, "run_times": {"this_property": ["Drawing of randomly displaced supercells: 1 s on 4 vCPUs (AMD EPYC).", "r²SCAN single point, 88 runs: from 10 s (24 atoms, 20 k-points) to 33 s (40 atoms, 12 k-points) on 4 vCPUs, summing to 28 min.", "r²SCAN single point, 24 runs: from 8 s (24 atoms, 48 k-points) to 16 s (40 atoms, 36 k-points) on 16 vCPUs (AMD EPYC), summing to 4.6 min.", "r²SCAN DFPT permittivity and Born charges with their ground state (8 atoms, 243 k-points, 576-point k-mesh for the density and further k-points of its own for the field's response): 20 s on 4 vCPUs (AMD EPYC 9R45).", "phono3py and FourPhonon, phonon Boltzmann transport with three-phonon scattering and randomly sampled four-phonon processes, after a fit of force constants to given forces (8 atoms, 1,445 three-phonon q-points): 2.4 min on 16 vCPUs (Intel Xeon).", "Together these used 3.8 vCPU-hours."]}}